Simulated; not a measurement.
{"formula": "GaTaO4", "space_group": "Pna2_1", "property": "orbital make-up of the electronic states", "method": {"name": "r²SCAN, with Löwdin's projections of the states", "program": "our DFT code", "known_error": "In our tests on 61 crystals, our DFT code and VASP agreed within 0.05 eV on a centre and 1 point on a share nine times in ten, but another choice of orbitals often changes a share by 10 to 60% of itself, and typically moves a centre by 0.1 eV, or by 0.3 for an early metal's d and 0.7 for a metal's p."}, "notes": ["Our DFT code projects the states on free atoms' orbitals, made orthogonal by Löwdin's method, and our own script averages over energy, so counts and shares are approximate.", "A shell's centre is the mean energy of the middle 80% of its filled states, over all its element's atoms, and its marks are the means around their 10% and 90% points. Its count includes its share of the bonds, so a formally empty shell has one too.", "What a shell has below the lowest energy that is counted, as in the 2s bands of N, O and F, is left out, so its count can be short.", "Energies are from the valence-band top, and states are counted down to −12 eV, or −17 for Ga 4s. A shell may have gaps between its marks, so its centre is a mean and needn't be a level. Weight in a distant band can pull a mark far out, and the centre too.", "The shares of the highest filled and the lowest empty state are means over any states that are degenerate with them. Those within 0.3 eV can differ, since a flatter band nearby can outweigh that state.", "The rest of the states lies in shells that aren't named, such as most elements' outer s, or in no orbital, as between the atoms. Most metals' empty p shells aren't projected on, so their neighbours' counts and shares take in part of that weight.", "These states are calculated without spin–orbit coupling, which would split Ta 5d.", "The remaining notes are on the crystal's structure and ground state.", "In a wide-gap oxide of Ti, V, Nb, Ta, Mo or W, the gap in r²SCAN is typically 0 to 15% below the measured edge of absorption, by our tests."], "caution": "The crystal's structure or ground state is in some doubt; see the notes after the results.", "structure": {"cell": {"a": 5.57, "b": 9.259, "c": 4.956}, "sites": [["Ga", "4a", 0.0677, 0.1208, 0], ["Ta", "4a", 0.0834, 0.6273, 0.0176], ["O", "4a", 0.1222, 0.2372, 0.3297], ["O", "4a", 0.1371, 0.5089, 0.675], ["O", "4a", 0.1389, 0.0131, 0.6716], ["O", "4a", 0.1463, 0.7412, 0.3314]], "relaxed_in": "r²SCAN", "starting_structure": "a calculated one from the Materials Project"}, "values": {"filled_shells": {"Ga 4s": {"electrons_per_atom": 0.5, "centre_eV": -5.67, "lower_mark_eV": -6.7, "upper_mark_eV": -2.9}, "Ga 4p": {"electrons_per_atom": 0.7, "centre_eV": -3.69, "lower_mark_eV": -5.3, "upper_mark_eV": -1.5}, "Ta 5d": {"electrons_per_atom": 2.3, "centre_eV": -3.73, "lower_mark_eV": -5.6, "upper_mark_eV": -1.4}, "O 2p": {"electrons_per_atom": 4.9, "centre_eV": -2.37, "lower_mark_eV": -5.2, "upper_mark_eV": -0.4}}, "shares_within_0.3_eV_of_the_valence_band_top_percent": {"O 2p": 96, "Ta 5d": 2, "the rest": 2}, "shares_within_0.3_eV_of_the_conduction_band_bottom_percent": {"Ta 5d": 74, "Ga 4s": 11, "O 2p": 11, "Ga 4p": 1, "the rest": 3}, "shares_of_the_highest_filled_state_percent": {"O 2p": 96, "Ta 5d": 2, "the rest": 1}, "shares_of_the_lowest_empty_state_percent": {"Ta 5d": 74, "Ga 4s": 13, "O 2p": 9, "Ga 4p": 1, "the rest": 3}}, "ground_state": {"method": "r²SCAN", "program": "our DFT code", "energy_above_hull_meV_per_atom": 32, "magnetic_order": "none"}, "notes_on_the_results": {"notes": ["The remaining notes are on the crystal's structure and ground state.", "The crystal lies 32 meV per atom above another structure of this formula, one built by analogy with a form of InTaO₄, in space group P2/c."]}, "run_times": {"this_property": ["Our DFT code, r²SCAN single point with density of states (24 atoms, 75 k-points, 660-point k-mesh for the density of states): 1.7 min on 16 vCPUs (Intel Xeon)."]}}